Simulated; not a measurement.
{"material": "amorphous Si₂₆Te₇₄", "family": "selector and phase-change alloys", "design": {"base": "Te", "second": "Si", "second_percent": 26, "third": null, "third_percent": 0, "fourth": null, "fourth_percent": 0}, "nominal_atomic_percent": {"Si": 26.0, "Te": 74.0}, "method": "One cell of this glass, which learned potentials quenched from the melt and DFT then relaxed. One cell's values scatter about the glass's. The melts were cooled under a load, which was chosen to bring six trial glasses near their measured densities. So fast a quench leaves more disorder than a real glass has, and the composition may really crystallise or unmix. The cells were relaxed in r²SCAN+rVV10 at one k-point, without spin, first by VASP and then more tightly by our DFT code, which moved this cell's atoms by up to 1.11 Å. The density, the neighbours, the spectrum and HSE06's levels are our DFT code's, of the cells as it left them. The moduli, the formation energy and any dielectric constant are VASP's, of the cells as VASP had left them. A cell counts as relaxed if no force is over 0.15 eV/Å. A learned potential proposes how the ions follow a strain or a field, and directions in which it slides are pinned. That can leave one cell's modulus a fifth too high. The moduli are Voigt's averages, an upper bound. Neighbours are counted within 0.4 Å of the sum of their covalent radii but not across four-membered rings, and their means are over the atoms. The mean bond length averages each kind of bond's median. The formation energy is from the elements' crystals and molecules, whose runs had their own cutoff and k-meshes, with no correction. The electrons' responses are plain r²SCAN's. The spectrum is our DFT code's, of independent electrons on a 2×2×2 mesh, with the empty bands raised by HSE06's shift. Tauc's line is fitted where α is 100,000 to 400,000 per cm. The index is at 1550 nm, from that spectrum alone. The index leaves out the defects' absorption, below the Tauc gap or under 0.25 eV in r²SCAN. From that cut up to the foot of the range of Tauc's fit, or to 0.2 eV above the cut if that is higher, ε₂ is capped by a curve of Tauc's form, (1 − cut/E)², which is scaled to meet the spectrum there, so that ε₂ falls to zero with no step. That shape is a choice. The cut, and the share of ε₂ that the cap keeps, are the whole glass's. A nearly gapless cell's index can be a fifth from the others'.", "check_against_measurements": {"summary": "Against measurements on chalcogenide films and glasses, this method's mean error, and its root-mean-square error in a change, were: density 3% low and 4% (32 cases, and 1 with no value); Young's modulus 14% low and 20% (32 cases); index 7% high and 11% (18 cases); dielectric constant κ 4% high and 24% (8 cases, and 2 with no value); Tauc gap 22% low and 29% (27 cases). Over amorphous materials of all sorts, they were 1% high and 2% for 50 bond lengths, and 1% high and 13% for 53 coordination numbers. Between like materials the Tauc gap did no better than predicting no change. There were too few cases to judge dielectric constant κ. No formation energy or thermal conductivity was compared. The check didn't have the cap on the spectrum, or our DFT code's relaxation, spectra and levels, so the errors with those are untested.", "properties": {"density": {"bar": "met", "least_change_taken_as_resolved": "10%"}, "Young's modulus": {"bar": "missed, with an error in a change of 20%, against a bar of 13% and 44% for predicting no change", "least_change_taken_as_resolved": "22%"}, "refractive index": {"bar": "missed, with an error in a change of 11%, against a bar of 3.5% and 22% for predicting no change", "least_change_taken_as_resolved": "13%"}, "mean bond length": {"bar": "missed, with an error in a change of 2.7% among films, against a bar of 2% and 22% for predicting no change", "least_change_taken_as_resolved": "4%"}, "mean coordination number": {"bar": "missed, with an error in a change of 13% (15% among films), against a bar of 10% and 69% for predicting no change", "least_change_taken_as_resolved": "17%"}}, "failed": {"Tauc gap, between like materials": "an error in a change of 29%, against a bar of 9% and 24% for predicting no change"}}, "atoms_in_the_cell": {"Si": 26, "Te": 74}, "density_g_per_cm3": 4.607, "youngs_modulus_gpa": null, "mean_coordination": 2.52, "mean_bond_length_angstrom": 2.578, "formation_energy_ev_per_atom": 0.034, "refractive_index": 3.06, "tauc_gap_ev": 1.053, "bulk_modulus_gpa": null, "shear_modulus_gpa": null, "electronic_dielectric_constant": 8.724, "hse06_gap_between_levels_at_gamma_ev": 1.043, "failures": [], "structure_from_the_learned_potential": {"cubic_cell_side_angstrom": 15.352, "positions_angstrom": {"Si": [[14.599, 5.87, 12.674], [4.207, 2.891, 1.192], [6.5, 8.645, 13.178], [7.473, 15.254, 10.143], [1.329, 3.167, 10.965], [8.651, 1.091, 13.28], [14.993, 3.91, 9.513], [9.184, 3.052, 5.114], [3.304, 0.015, 0.088], [6.774, 0.504, 5.575], [11.686, 13.319, 3.39], [15.115, 0.096, 9.885], [3.843, 5.577, 2.869], [1.439, 12.069, 8.818], [5.442, 10.696, 15.159], [2.002, 12.505, 15.101], [14.695, 9.186, 7.207], [11.584, 11.93, 0.167], [10.715, 8.829, 7.309], [12.404, 1.149, 4.999], [6.331, 2.236, 7.158], [1.206, 7.076, 4.755], [15.048, 5.524, 7.787], [8.396, 8.181, 9.988], [12.735, 8.578, 14.294], [13.733, 11.439, 0.931]], "Te": [[1.635, 6.643, 2.302], [13.88, 8.958, 1.164], [10.553, 4.775, 3.871], [0.058, 11.674, 10.868], [3.807, 2.366, 7.408], [3.04, 8.699, 5.494], [5.05, 5.219, 0.653], [3.529, 10.747, 9.19], [12.62, 10.21, 8.183], [14.962, 12.381, 14.272], [14.37, 8.369, 12.38], [0.648, 11.272, 6.537], [10.996, 10.324, 13.686], [4.806, 15.033, 4.206], [11.498, 6.397, 14.628], [3.77, 13.163, 5.909], [8.836, 10.512, 7.377], [5.416, 5.08, 12.259], [2.103, 13.959, 1.813], [13.969, 5.288, 15.072], [3.346, 13.815, 13.439], [12.234, 2.462, 13.905], [6.254, 5.269, 9.573], [11.019, 13.152, 5.762], [6.566, 8.502, 0.35], [13.82, 3.216, 4.604], [9.687, 14.145, 10.397], [10.651, 1.818, 6.734], [8.535, 7.398, 12.383], [0.251, 1.186, 12.134], [10.17, 6.835, 8.757], [4.274, 7.686, 12.336], [10.644, 1.224, 11.68], [13.129, 4.679, 11.023], [8.042, 8.07, 4.645], [10.394, 3.056, 0.455], [13.453, 13.586, 10.106], [7.294, 4.368, 6.195], [6.103, 7.917, 8.967], [6.46, 11.163, 12.89], [8.841, 10.652, 10.128], [8.11, 1.322, 3.607], [1.399, 4.898, 5.993], [2.242, 2.276, 15.079], [0.563, 7.687, 8.818], [5.609, 0.815, 0.818], [8.242, 3.452, 14.101], [14.349, 8.268, 4.865], [5.683, 11.227, 5.397], [14.035, 1.863, 8.424], [10.04, 11.88, 2.132], [8.433, 6.086, 2.733], [10.769, 8.714, 4.801], [1.892, 14.561, 8.747], [12.742, 5.298, 6.956], [6.406, 0.395, 12.379], [14.088, 12.457, 3.183], [9.081, 14.658, 15.017], [11.795, 14.269, 14.569], [11.74, 0.411, 2.678], [7.931, 14.009, 6.838], [7.849, 2.214, 9.16], [2.897, 10.127, 15.246], [0.991, 0.306, 5.467], [4.349, 10.531, 3.087], [4.92, 6.717, 4.892], [2.861, 10.461, 11.875], [3.735, 3.188, 3.654], [3.638, 2.329, 10.203], [1.683, 5.195, 12.461], [5.827, 14.028, 8.719], [5.899, 12.381, 1.542], [13.658, 14.551, 6.093], [0.134, 1.433, 3.143]]}}, "structure_relaxed_by_dft": {"cubic_cell_side_angstrom": 15.42, "positions_angstrom": {"Si": [[14.812, 5.929, 12.666], [4.135, 2.886, 1.031], [6.63, 8.808, 13.125], [7.511, 0.061, 10.091], [1.425, 3.259, 10.965], [8.706, 0.844, 13.462], [15.221, 4.072, 9.474], [9.061, 3.409, 5.094], [3.271, 15.379, 15.376], [6.585, 0.874, 5.468], [11.476, 12.64, 3.955], [15.136, 0.303, 9.696], [3.718, 5.588, 2.769], [1.412, 12.426, 9.023], [5.564, 10.817, 15.157], [2.003, 12.397, 15.234], [15.091, 9.291, 7.431], [11.585, 11.746, 0.494], [11.776, 7.686, 7.443], [11.912, 0.929, 4.84], [6.228, 2.515, 7.162], [1.187, 7.148, 4.642], [0.054, 5.722, 7.819], [8.616, 8.283, 9.805], [12.749, 8.519, 14.508], [13.718, 11.195, 1.221]], "Te": [[1.56, 6.782, 2.174], [13.518, 8.685, 1.488], [10.433, 5.068, 3.809], [15.389, 12.063, 11.046], [3.729, 2.778, 7.528], [3.088, 8.67, 5.355], [5.041, 5.206, 0.61], [3.545, 11.198, 9.463], [12.994, 9.387, 8.835], [14.972, 12.078, 14.618], [14.848, 8.425, 13.044], [0.519, 11.569, 6.828], [11.042, 10.292, 13.924], [4.641, 15.217, 4.253], [11.461, 6.355, 14.271], [3.834, 13.174, 5.914], [9.008, 11.413, 7.383], [5.601, 5.277, 12.395], [2.142, 13.991, 1.789], [13.843, 5.062, 14.959], [3.171, 13.711, 13.44], [12.802, 2.502, 14.271], [6.318, 5.539, 9.632], [11.594, 12.28, 6.497], [6.803, 8.662, 0.229], [13.174, 2.606, 3.421], [9.814, 14.475, 10.245], [10.666, 2.212, 6.635], [8.702, 7.635, 12.248], [0.215, 1.269, 12.0], [10.04, 6.475, 8.776], [4.413, 7.766, 12.411], [10.568, 1.207, 11.785], [13.334, 5.048, 10.87], [8.435, 8.459, 5.193], [10.82, 2.515, 0.729], [13.475, 13.872, 9.902], [7.284, 4.688, 6.351], [6.243, 8.21, 8.989], [6.453, 11.316, 12.839], [9.507, 10.623, 9.974], [7.708, 2.008, 3.49], [1.131, 4.858, 5.693], [2.256, 2.231, 14.892], [1.215, 7.757, 8.746], [5.565, 0.819, 0.688], [8.583, 3.095, 14.598], [14.622, 8.685, 4.975], [5.762, 11.302, 5.355], [14.184, 2.153, 8.234], [10.047, 11.183, 2.44], [8.358, 6.637, 3.035], [11.164, 8.627, 5.134], [1.815, 14.879, 8.528], [13.12, 5.62, 6.862], [6.455, 0.348, 12.394], [13.963, 12.445, 3.375], [8.96, 14.252, 14.958], [11.709, 14.166, 15.277], [10.306, 14.851, 3.562], [8.037, 14.516, 6.481], [7.738, 2.425, 9.196], [3.068, 10.101, 15.393], [0.57, 0.36, 4.972], [4.448, 10.608, 3.003], [4.888, 6.668, 4.762], [2.638, 10.564, 11.998], [3.424, 3.17, 3.453], [3.745, 2.468, 10.294], [1.802, 5.24, 12.53], [6.095, 14.172, 8.487], [5.943, 12.519, 1.492], [13.568, 14.785, 6.051], [15.063, 0.785, 2.443]]}}, "structure_as_vasp_had_left_it": {"cubic_cell_side_angstrom": 15.431, "positions_angstrom": {"Si": [[14.765, 5.958, 12.644], [4.138, 2.856, 1.079], [6.63, 8.857, 13.147], [7.476, 0.171, 10.37], [1.375, 3.299, 10.959], [8.649, 1.01, 13.715], [15.175, 4.103, 9.465], [9.091, 3.24, 5.19], [3.322, 15.372, 15.389], [6.663, 0.713, 5.731], [11.658, 12.678, 3.835], [15.15, 0.314, 9.672], [3.714, 5.541, 2.822], [1.401, 12.432, 8.962], [5.561, 10.83, 15.214], [2.023, 12.423, 15.2], [15.056, 9.336, 7.372], [11.629, 11.816, 0.372], [11.649, 7.8, 7.229], [12.025, 0.921, 4.843], [6.302, 2.45, 7.33], [1.204, 7.161, 4.676], [15.357, 5.768, 7.813], [8.463, 8.59, 9.76], [12.733, 8.574, 14.411], [13.772, 11.262, 1.069]], "Te": [[1.589, 6.778, 2.212], [13.591, 8.751, 1.352], [10.484, 4.856, 3.871], [15.354, 12.067, 10.961], [3.8, 2.866, 7.587], [3.148, 8.638, 5.411], [5.019, 5.186, 0.652], [3.516, 11.196, 9.472], [12.894, 9.438, 8.669], [15.023, 12.155, 14.493], [14.765, 8.468, 12.867], [0.578, 11.56, 6.737], [11.071, 10.377, 13.808], [4.644, 15.167, 4.545], [11.427, 6.413, 14.284], [4.013, 13.018, 6.134], [9.52, 10.574, 6.872], [5.612, 5.331, 12.404], [2.161, 13.99, 1.769], [13.828, 5.158, 14.968], [3.236, 13.728, 13.429], [12.748, 2.592, 14.239], [6.251, 5.601, 9.625], [11.823, 12.136, 6.338], [6.85, 8.69, 0.239], [13.315, 2.638, 3.479], [9.693, 14.44, 10.709], [10.743, 2.089, 6.709], [8.69, 7.788, 12.149], [0.179, 1.288, 11.978], [9.925, 6.777, 8.723], [4.405, 7.799, 12.473], [10.523, 1.303, 12.019], [13.27, 5.006, 10.887], [8.33, 8.192, 4.656], [10.923, 2.604, 0.835], [13.445, 13.934, 9.875], [7.35, 4.588, 6.409], [6.078, 8.255, 8.997], [6.413, 11.368, 12.888], [8.976, 11.068, 9.591], [7.716, 1.766, 3.674], [1.079, 4.877, 5.736], [2.319, 2.213, 14.88], [1.102, 7.793, 8.75], [5.576, 0.781, 0.832], [8.594, 3.255, 14.868], [14.628, 8.676, 4.928], [5.924, 11.218, 5.355], [14.252, 2.165, 8.173], [10.134, 11.277, 2.343], [8.39, 6.184, 2.724], [11.097, 8.502, 4.769], [1.824, 14.891, 8.507], [12.972, 5.635, 6.905], [6.384, 0.617, 12.625], [14.133, 12.437, 3.232], [8.962, 14.425, 15.206], [11.726, 14.22, 15.1], [10.466, 14.872, 3.51], [8.003, 14.349, 6.872], [7.838, 2.466, 9.346], [3.059, 10.118, 15.429], [0.654, 0.299, 4.964], [4.449, 10.602, 3.066], [4.897, 6.568, 4.835], [2.566, 10.586, 12.002], [3.398, 3.123, 3.492], [3.686, 2.447, 10.337], [1.75, 5.271, 12.532], [6.016, 14.249, 8.824], [5.951, 12.516, 1.55], [13.673, 14.77, 6.041], [15.158, 0.799, 2.436]]}}, "notes_on_the_results": {"why_null": "Values of youngs_modulus_gpa, bulk_modulus_gpa and shear_modulus_gpa that aren't known to be sound are left out."}, "run_times": ["melt and quench on a learned NEP in LAMMPS, and an anneal on PET-MAD-S 1.6, 6 runs (100 atoms): 993 to 1,382 s each on 4 vCPUs (AMD EPYC).", "r²SCAN+rVV10 relaxation in our DFT code, 6 runs (100 atoms): 106 to 438 s each on 8 vCPUs (Intel Xeon).", "r²SCAN optical spectrum and HSE06 levels in our DFT code, 6 runs (100 atoms): 130 to 517 s each on 16 vCPUs (AMD EPYC, Intel Xeon)."]}